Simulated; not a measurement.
{"formula": "BiHfSbO6", "space_group": "P-31c", "property": "surface energy and band edges", "of": {"face": "(0 0 0 1)", "termination": "half a plane of Bi, with 3 O at 1.37 Å beneath it as cut"}, "method": {"name": "r²SCAN on a slab, with HSE06 for the band edges that are marked so", "program": "dft", "known_error": "In our tests on ten faces, ionisation energies were on average 0.4 eV off in HSE06 and 0.8 in r²SCAN, and up to 1.1 and 1.7 too low (MgO), and seven faces' affinities 0.3 and 0.4 eV off on average, and up to 0.9 and 1.2; the surface energy is untested."}, "notes": ["The cut leaves half of one plane on each side, and a face that ends in a whole plane can have very different values.", "The cut breaks 11.9 Bi–O (2.40 Å) bonds per nm², for the two new faces together.", "The slab is bare and stoichiometric. A learned potential (PET-OMat) chose its cut and starting positions, from which r²SCAN relaxed it, with its middle held. A reconstruction may have been missed.", "The remaining notes are on the crystal's structure and ground state.", "With spin–orbit coupling a gap in r²SCAN is usually too narrow, so it needn't be nearer the real one than the gap without."], "values": {"surface_energy_J_per_m2": 0.62, "ionisation_energy_eV": 5.44, "electron_affinity_eV": 2.72, "ionisation_energy_hse06_eV": 5.92, "electron_affinity_hse06_eV": 2.43, "gap_at_face_eV": 2.72, "tensile_surface_stress_averaged_over_directions_N_per_m": -0.6, "outer_atoms_move_out_from_slab_middle_A": {"Bi": -0.4}}, "structure": {"cell": {"a": 5.406, "c": 9.839}, "sites": [["Bi", "2b", 0, 0, 0], ["Hf", "2c", "1/3", "2/3", 0.25], ["Sb", "2d", "2/3", "1/3", 0.25], ["O", "12i", 0.0133, 0.3714, 0.6392]], "relaxed_in": "r²SCAN", "starting_structure": "a calculated one from the Alexandria database", "slab": {"atoms": 108, "thickness_A": 29.5, "surface_cell": {"a": 5.41, "b": 9.36, "gamma": 90.0}}}, "ground_state": {"method": "r²SCAN", "program": "dft", "energy_above_hull_meV_per_atom": 78, "magnetic_order": "none"}, "notes_on_the_results": {"notes": ["The values leave out spin–orbit coupling, which takes the crystal's gap from 2.72 to 2.41 eV, and can move both band edges.", "The remaining notes are on the crystal's structure and ground state.", "Without spin–orbit coupling, a wide gap in r²SCAN of an oxide of Bi is typically within about 10% of the measured edge of absorption."]}, "run_times": {"this_property": ["The learned potential PET-OMat, first guess at the structure, which DFT may not use (18 atoms): 10 s on 4 vCPUs (AMD EPYC).", "The learned potential PET-OMat, screening and relaxations of candidate slabs, 3 runs (at most 128 atoms): from 78 s (1 face) to 9.2 min (13 faces) on 16 vCPUs, summing to 13 min.", "r²SCAN relaxation in a fixed cell, 8 runs (6 k-points, cell with vacuum): from 18 s (54 atoms, 8 steps) to 2.2 min (108 atoms, 6 steps) on 16 vCPUs, summing to 10 min.", "r²SCAN single point, 13 runs: from 12 s (54 atoms, 6 k-points, cell with vacuum) to 2.4 min (108 atoms, 8 k-points, cell with vacuum) on 16 vCPUs, summing to 10 min.", "r²SCAN single point, 2 runs (18 atoms): 30 s (64 k-points) and 42 s (72 k-points) on 4 vCPUs (Intel Xeon).", "r²SCAN single point with band energies, 4 runs (bands at 22 k-points, cell with vacuum): from 72 s (90 atoms, 12 k-points) to 3.8 min (108 atoms, 12 k-points) on 16 vCPUs, summing to 11 min.", "r²SCAN single point with band energies, 2 runs (18 atoms, 48 k-points, bands at 1 k-point): 18 s each on 4 vCPUs (Intel Xeon).", "HSE06 single point with band energies (18 atoms, 48 k-points, bands at 1 k-point): 15 s on 16 vCPUs (AMD EPYC).", "HSE06 single point, 4 runs (cell with vacuum): from 2.9 min (72 atoms, 3 k-points) to 3.8 min (72 atoms, 6 k-points) on 16 vCPUs (Intel Xeon), summing to 14 min.", "Together these used 16 vCPU-hours.", "These runs were for 4 cuts of its faces together."]}}